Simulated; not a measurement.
{"formula": "Ca2CoSi", "space_group": "R3m", "property": "magnetic moments under pressure", "method": {"name": "r²SCAN+rVV10, from cells of slightly less and more volume with the shape and atoms relaxed, at 0 K", "program": "dft", "known_error": "In our tests of r²SCAN on three strongly magnetic metals, the net moment's fall with pressure was within 12% of the measured one in two of them, but three times too small in YFe₂, and in 29 crystals whose d ln m/d ln V was 1 or more, another meta-GGA found no magnetic order in half, and typically differed by a factor of two in the rest."}, "notes": ["Its molecules, chains or layers are only weakly bound to one another, so the modulus, and any slope per GPa, is rough.", "The remaining notes are on the crystal's structure and ground state.", "r²SCAN puts the magnetic metals Cr, Fe and Co too low in energy beside many of their compounds, so one that has been made can seem unstable, most of all where that element is among its competing phases."], "caution": "The crystal's structure or ground state is in some doubt; see the notes after the results.", "structure": {"cell": {"a": 3.949, "c": 22.751}, "sites": [["Ca", "3a", 0, 0, 0], ["Ca", "3a", 0, 0, 0.1737], ["Co", "3a", 0, 0, 0.4203], ["Si", "3a", 0, 0, 0.7536]], "relaxed_in": "r²SCAN+rVV10", "starting_structure": "a calculated one from the Alexandria database"}, "values": {"log_moment_slope_with_log_volume": 7.15, "hydrostatic_bulk_modulus_GPa": 31.2}, "ground_state": {"method": "r²SCAN+rVV10", "program": "dft", "energy_above_hull_meV_per_atom": 159, "magnetic_order": "antiferromagnetic"}, "notes_on_the_results": {"notes": ["With 2% less and more volume (steps of 0.02 in ln V), and the shape and atoms relaxed, in the same magnetic order, the pressure changes by +0.66 and −0.59 GPa, which is a bulk modulus of 31.2 GPa. Each 1% of volume changes a by 0.29% and c by 0.41%.", "The integral of the spin density's size, which is 0.33 μB per atom, changes by −15.05% when squeezed and by +13.57% when stretched, so d ln m/d ln V is 7.15.", "The remaining notes are on the crystal's structure and ground state.", "Only some starts reach its moments, and DFT often gives such a metal moments that the real one lacks, so this one's may not be real.", "In its magnetic order, a distortion strains the crystal by up to 0.3%, which is averaged out in the structure that is given."]}, "run_times": {"this_property": ["r²SCAN+rVV10 relaxation in a fixed cell, 9 runs (8 atoms, 420 k-points, spin-polarised): from 50 s (1 step) to 3.2 min (4 steps) on 16 vCPUs, summing to 17 min."]}}